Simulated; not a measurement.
{"formula": "Sn3S2Cl2", "space_group": "C2/m", "property": "one free layer's structure and bands, and the energy to peel it off the crystal", "method": {"name": "r²SCAN+rVV10, with HSE06 for the gap that is marked so", "program": "dft", "known_error": "In our tests its exfoliation energies lay within the wide scatter of measurements for three crystals and 35% under the one measurement for a fourth, the gaps of 11 monolayers were on average a fifth narrower than tunnelling spectra give on a substrate (which itself narrows them), and the ionisation energies of three dichalcogenides were within 0.15 eV of the usual values on a substrate, so that with the narrow gaps their affinities came out 0.4 to 0.6 eV too large, while wide-gap BN's ionisation energy was 1.5 eV too small. Those tests were all without HSE06."}, "notes": ["Energies are for each Å² that the layer has in the crystal.", "Here k is in the reciprocal vectors of the layer's cell.", "The layer's other figures leave out spin–orbit coupling.", "The layer was relaxed with about 14 Å of vacuum between its images, keeping its symmetry, and wasn't tested for distortions or unstable vibrations. Its cell is converged to about 0.3% by its stress, with any steps made between relaxations in fixed cells.", "The space group and the ground state are the bulk crystal's, as are the sizes of the errors in the later notes, though their warnings about the method hold for the layer too."], "caution": "Some of these results are doubtful; see the notes after them.", "values": {"exfoliation_energy_meV_per_Å2": 23.4, "exfoliation_energy_meV_per_atom": 118, "exfoliation_energy_without_relaxing_the_layer_meV_per_Å2": 28.6, "layer_band_gap_eV": 2.13, "layer_gap_is_direct": false, "layer_least_direct_gap_eV": 2.36, "layer_valence_top_at": "a point near k = (0.18, 0.41)", "layer_conduction_bottom_at": "Γ", "layer_band_gap_hse06_eV": 2.59, "layer_band_gap_with_spin_orbit_eV": 2.07, "layer_ionisation_energy_eV": 5.64, "layer_electron_affinity_eV": 3.51, "layer_magnetic_order": "none", "layer_thickness_between_outermost_nuclei_Å": 3.96, "layer_strain_when_freed_percent": {"least": -3.7, "greatest": 0.6}, "layer_spacing_in_the_crystal_Å": 5.35, "shortest_contact_between_layers_Å": 3.32}, "structure": {"free_layer": {"layer_group_in_its_standard_setting": "c2/m11", "cell": {"a": 3.863, "b": 9.014, "gamma": 102.37}, "columns": ["element", "x", "y", "height_Å"], "atoms": [["Sn", 0.305, 0.61, -1.487], ["Sn", 0.0, 0.0, 0.0], ["Sn", 0.695, 0.39, 1.487], ["S", 0.1643, 0.3286, -0.182], ["S", 0.8357, 0.6714, 0.182], ["Cl", 0.4709, 0.9417, -1.982], ["Cl", 0.5291, 0.0583, 1.982]], "relaxed_in": "r²SCAN+rVV10"}, "bulk_crystal": {"cell": {"a": 15.612, "b": 4.011, "c": 6.166, "beta": 103.43}, "sites": [["Sn", "2a", 0, 0, 0], ["Sn", "4i", 0.2459, 0, 0.7684], ["S", "4i", 0.1607, 0, 0.3441], ["Cl", "4i", 0.4216, 0, 0.2132]], "relaxed_in": "r²SCAN+rVV10", "starting_structure": "a calculated one from the Alexandria database"}}, "ground_state": {"method": "r²SCAN+rVV10", "program": "dft", "energy_above_hull_meV_per_atom": 55, "magnetic_order": "none"}, "notes_on_the_results": {"notes": ["Where the edges lie is less sure than the gap, since other valleys may come close.", "In HSE06, by the DFT code, at the same positions and without spin–orbit coupling, the layer's gap is 2.59 eV, indirect by 0.23 eV. The crystal's gap in HSE06 is 1.34 eV.", "In the DFT code's r²SCAN+rVV10, the layer's gap is 2.07 eV with spin–orbit coupling and 2.13 eV without.", "The shortest contact between the crystal's layers is Sn–Cl, which may be partly a chemical bond, unlike those in the van der Waals crystals of our tests.", "The remaining notes are on the crystal's structure and ground state.", "At its size, the gap in r²SCAN+rVV10 is typically 20 to 40% too narrow, by our tests, and can be under half the real one."]}, "run_times": {"this_property": ["r²SCAN+rVV10 single point, 12 runs (7 atoms): from 10 s (90 k-points) to 20 s (18 k-points, cell with vacuum) on 4 vCPUs (Intel Xeon), summing to 3.2 min.", "r²SCAN+rVV10 relaxation in a fixed cell (7 atoms, 18 k-points, cell with vacuum, 7 steps): 38 s on 4 vCPUs (Intel Xeon).", "r²SCAN+rVV10 relaxation in a fixed cell, 6 runs (7 atoms, 18 k-points, cell with vacuum): from 7 s (4 steps) to 17 s (5 steps) on 16 vCPUs (Intel Xeon), summing to 62 s.", "r²SCAN+rVV10 single point with band energies, 4 runs (7 atoms, 18 k-points, cell with vacuum): from 11 s to 20 s (both of those: bands at 35 k-points) on 16 vCPUs (Intel Xeon), summing to 59 s.", "HSE06 single point with band energies (7 atoms, 20 k-points, bands at 6 k-points): 35 s on 32 vCPUs (Intel Xeon).", "HSE06 single point with band energies (7 atoms, 100 k-points, bands at 4 k-points): 21 s on 16 vCPUs (Intel Xeon).", "r²SCAN+rVV10+SOC single point with band energies (7 atoms, 15 k-points, bands at 13 k-points, cell with vacuum): 18 s on 16 vCPUs (Intel Xeon).", "Together these used 77 vCPU-minutes."]}}